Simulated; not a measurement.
{"formula": "BaMo0.5Sn0.5(PO4)2", "space_group": "P-1", "property": "random alloy", "of": {"alloy": "BaMo1-xSnx(PO4)2", "x": 0.5}, "method": {"name": "r²SCAN+U (U = 2.7 eV on Mo) on a special quasirandom cell of 120 atoms, at 0 K and without the entropy of mixing; the gap is HSE06's without spin–orbit coupling, from that cell's highest filled level to its lowest empty one", "program": "The DFT code, and icet 4.0 for the arrangement", "known_error": "In our one test on a magnet of a 4d or 5d metal HSE06's gap was about 2 eV wider than the measured one, and in 44 magnetic insulators of 3d metals it missed by 0.7 eV on average."}, "notes": ["The gap is that of one small arrangement, whose outermost levels may lie on a few atoms, so it can differ in a larger cell.", "In our tests two codes' mixing energies differed by up to 1.3 meV per atom, which here would be 0.06 eV in the interaction parameter.", "r²SCAN+U can choose the wrong magnetic order for an end member, or give one to a crystal that really has none.", "The cell has only 10 shared sites, so it is a rough stand-in for a random alloy.", "The distances are means over each shared site's 6 nearest atoms."], "values": {"band_gap_eV": 2.08, "mixing_energy_meV_per_atom": 0.4, "interaction_parameter_eV_per_shared_site": 0.017, "formation_energy_eV_per_atom": -2.694, "net_spin_moment_μB_per_atom": null, "mean_sizes_of_spin_moments_in_atomic_spheres_μB": {"Mo": 1.11}, "density_g_per_cm3": 4.23, "volume_Å3_per_atom": 14.21, "volume_above_vegards_law_percent": 0.0, "mean_nearest_neighbour_distances_Å": {"Mo–O": 2.03, "Sn–O": 2.04}}, "structure": {"cell": {"a": 4.88, "b": 4.888, "c": 7.888, "alpha": 85.77, "beta": 86.1, "gamma": 65.4}, "sites": [["Ba", "1a", 0, 0, 0], [{"Mo": 0.5, "Sn": 0.5}, "1b", 0, 0, 0.5], ["P", "2i", 0.3702, 0.372, 0.2909], ["O", "2i", 0.2361, 0.2425, 0.4405], ["O", "2i", 0.2454, 0.7168, 0.3097], ["O", "2i", 0.2817, 0.7669, 0.6896], ["O", "2i", 0.3098, 0.3142, 0.1146]], "relaxed_in": "r²SCAN+U", "starting_structure": "one between the relaxed BaMo(PO4)2 and BaSn(PO4)2, both begun in the structure of BaMo(PO4)2, which is a measured one from the Crystallography Open Database"}, "ground_state": {"method": "r²SCAN+U", "program": "dft", "energy_above_hull_meV_per_atom": 0}, "notes_on_the_results": {"notes": ["The cell's spins were started in the antiferromagnetic order that was found for BaMo(PO4)2, with its ions' orbitals filled as in the end members. No other start was tried, so a lower state may exist, and a real alloy's spins may be disordered. The mixing energy is taken from each end member's own lowest state, which for BaSn(PO4)2 has no moments.", "The cell's net moment of 0.05 μB per atom doesn't count as a value, since it depends on how this one arrangement shares the atoms between the two directions of spin.", "The structure is the supercell's average, in BaMo(PO4)2's symmetry, and the atoms lie up to 0.05 Å from its sites. A learned potential took the relaxation's first steps, and DFT finished it.", "The formation energy is relative to bcc Ba, Mo's fitted energy, grey Sn, black P (measured enthalpies usually start from red P or else from white P, which lies higher) and O₂'s fitted energy."]}, "run_times": {"this_property": ["r²SCAN+U single point, 13 runs: from 5 s (12 atoms, 63 k-points, light settings) to 23 s (12 atoms, 60 k-points, spin-polarised) on 4 vCPUs, summing to 2.6 min.", "r²SCAN+U single point, 9 runs (spin-polarised): from 7 s (24 atoms, 36 k-points, light settings) to 39 s (24 atoms, 120 k-points) on 16 vCPUs (AMD EPYC), summing to 2.3 min.", "r²SCAN+U search for the lowest filling of the orbitals, 3 runs (spin-polarised, light settings): from 21 s (24 atoms, 12 k-points) to 67 s (12 atoms, 18 k-points) on 4 vCPUs, summing to 2.2 min.", "r²SCAN+U relaxation, 3 runs (spin-polarised): from 14 s (12 atoms, 63 k-points, 8 steps) to 39 s (24 atoms, 45 k-points, 12 steps) on 16 vCPUs, summing to 68 s.", "r²SCAN+U single point with band energies, 2 runs (24 atoms, 120 k-points, spin-polarised): 24 s (bands at 45 k-points) and 40 s (bands at 147 k-points) on 16 vCPUs (AMD EPYC).", "The learned potential PET-MAD, first guess at the structure, which DFT may not use (24 atoms): 11 s on 4 vCPUs (Intel Xeon).", "r²SCAN single point, 3 runs: from 16 s (12 atoms, 224 k-points) to 73 s (24 atoms, 128 k-points) on 16 vCPUs (Intel Xeon), summing to 1.8 min.", "r²SCAN relaxation (24 atoms, 36 k-points, 6 steps): 41 s on 16 vCPUs (Intel Xeon).", "r²SCAN single point with band energies, 2 runs (12 atoms, 224 k-points): 6 s (bands at 29 k-points) and 7 s (bands at 202 k-points) on 16 vCPUs (AMD EPYC).", "The learned potential PET-OMat, relaxations of the shaken end members, with the choice of their supercell (120 atoms): 53 s on 4 vCPUs (AMD EPYC).", "icet and the learned potential PET-OMat, search for a special quasirandom structure, and its relaxation to start DFT from (120 atoms): 49 s on 4 vCPUs (AMD EPYC).", "r²SCAN+U relaxation (120 atoms, 8 k-points, spin-polarised, 7 steps): 7.0 min on 16 vCPUs (Intel Xeon).", "r²SCAN+U single point (120 atoms, 30 k-points, spin-polarised): 13 min on 16 vCPUs (Intel Xeon).", "r²SCAN+U single point with band energies, 2 runs (120 atoms, 30 k-points, spin-polarised): 17 min (bands at 58 k-points) and 19 min (bands at 45 k-points) on 16 vCPUs (Intel Xeon).", "HSE06 single point with band energies, 2 runs (120 atoms, 4 k-points, bands at 1 k-point, spin-polarised): 7.1 to 11 min each on 32 vCPUs (Intel Xeon).", "PBEsol+U single point, 2 runs (120 atoms, 2 k-points, spin-polarised): 39 to 58 s each on 16 vCPUs (Intel Xeon).", "PBEsol+U search for the lowest filling of the orbitals (120 atoms, 2 k-points, spin-polarised, light settings): 8.1 min on 16 vCPUs (Intel Xeon).", "Together these used 30 vCPU-hours.", "Its runs, timed or not, include those on its pure end members."]}}